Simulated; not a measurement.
{"material": "Pt₃Sn(111) on V-ended VB₂(0001) (aluminium diboride structure)", "family": "metal films on borides", "design": {"metal": "Pt3Sn(111)", "substrate": "VB2(0001):V"}, "interface": "Pt₃Sn(111) on V-ended VB₂(0001) (aluminium diboride structure)", "metal_structure": "L1₂", "model": "A clean film on a clean face, at 0 K. It is strained to a common cell with at least six of its atoms to a layer, and never to a smaller one or a multiple of that, even where the two lattices match, so it usually meets the face at many different sites. The work of adhesion is the work to part them, or twice the metal's surface energy if that is less. The contact angle follows from it by the Young–Dupré equation.", "method": "r²SCAN+rVV10 with PAW at 450 eV, in the DFT code. The learned potential PET-MAD searched for the face's reconstruction and the film's placing, and DFT relaxed the lowest that it found, with the ceramic's lower half held and the film's outer layers rigid. There is no dipole correction. The metal's surface energy is for the film's own strain, by r²SCAN+rVV10, with its own PAW datasets and a smooth cutoff centred on 570 eV. The crystal was strained in the plane as the film is, and its planes' spacing was relaxed. A slab of eight such planes, with one cell in the plane and so no room to reconstruct, was relaxed, and counted from that crystal. With no strain that method gives 1.71 J/m², against 1.71 at 450 eV in the DFT code. Each material's crystal, the ceramic's surface energy and an insulator's band edges were calculated once beforehand, and aren't among this design's timed runs. The crystals and edges are from the DFT code, and a surface energy whose method isn't given above is from the DFT code.", "check_against_measurements": {"summary": "The work of adhesion was compared with published wetting, mostly read at second hand (Samsonov 1973, Passerone 2006 and 2007, and others). Nearly all is of liquid drops, whose works were divided by 0.78, the median ratio of the liquids' measured tensions to the calculated surface energies. On 18 pairs, changes were 1.21 J/m² off, against 1.36 for predicting none. All 18 were calculated to wet fully, though 13 were measured at over 90°, perhaps on oxidised faces. Each value is then twice the metal's surface energy, whatever the substrate. With one disputed pair, Cu on TiB₂, the method is no better than predicting no change. The height is unchecked. Those pairs are all on TiB₂, ZrB₂ and HfB₂, so the other borides are unchecked, as are films of Sb, Bi and compounds.", "properties": {"work of adhesion": {"bar": "missed, with an error in a change of 1.21 J/m² where at most 0.45 was allowed, and 55% of signs right where 80% were needed", "least_change_taken_as_resolved": "1.3 J/m²"}}}, "warnings": ["The film is perfectly ordered, and none of its elements is let gather at a face. Its contact angle is only formal."], "caution": "Some of these results are doubtful; see the notes after them.", "work_of_adhesion_J_per_m2": 2.58, "work_to_part_J_per_m2": 4.57, "work_to_part_before_sides_relax_J_per_m2": 5.13, "work_to_part_by_PET_MAD_J_per_m2": 4.06, "given_back_as_sides_relax_J_per_m2": {"film": 0.48, "ceramic": 0.08}, "contact_angle_degrees": 0, "metal_surface_energy_J_per_m2": 1.29, "ceramic_surface_energy_mean_of_both_faces_J_per_m2": 3.79, "first_layer_above_highest_ceramic_atom_angstrom": 2.23, "first_layer_to_nearest_ceramic_atom": {"Pt–B": {"least_angstrom": 3.53, "mean_angstrom": 3.66, "film_atoms": 12, "film_atoms_near_the_least": 12, "near_means_within_angstrom": 0.35}, "Pt–V": {"least_angstrom": 2.44, "mean_angstrom": 2.52, "film_atoms": 12, "film_atoms_near_the_least": 12, "near_means_within_angstrom": 0.35}, "Sn–B": {"least_angstrom": 3.98, "mean_angstrom": 4.1, "film_atoms": 4, "film_atoms_near_the_least": 3, "near_means_within_angstrom": 0.35}, "Sn–V": {"least_angstrom": 2.75, "mean_angstrom": 2.89, "film_atoms": 4, "film_atoms_near_the_least": 4, "near_means_within_angstrom": 0.35}}, "in_the_top_angstrom_of_a_cell_of_the_bare_face": "1 V", "area_angstrom2": 100.2, "film_principal_strains": [-0.0515, -0.0515], "angle_as_laid_between_film_shortest_in_plane_bond_and_face_shortest_repeat_degrees": 13.9, "k_mesh": [3, 3, 1], "crystals": ["Pt₃Sn is indexed in Pm-3m, with a = 4.010 Å, as DFT relaxed it. It started from the Crystallography Open Database's entry 1523555, which PET-MAD relaxed first."], "structure_relaxed_by_PET_MAD": {"cell_angstrom": [[-10.442, 2.584, 0.0], [2.983, -10.335, 0.0], [0.0, 0.0, 28.124]], "elements": ["B", "B", "B", "B", "B", "B", "B", "B", "B", "B", "B", "B", "B", "B", "B", "B", "B", "B", "B", "B", "B", "B", "B", "B", "B", "B", "V", "V", "V", "V", "V", "V", "V", "V", "V", "V", "V", "V", "V", "B", "B", "B", "B", "B", "B", "B", "B", "B", "B", "B", "B", "B", "B", "B", "B", "B", "B", "B", "B", "B", "B", "B", "B", "B", "B", "V", "V", "V", "V", "V", "V", "V", "V", "V", "V", "V", "V", "V", "B", "B", "B", "B", "B", "B", "B", "B", "B", "B", "B", "B", "B", "B", "B", "B", "B", "B", "B", "B", "B", "B", "B", "B", "B", "B", "V", "V", "V", "V", "V", "V", "V", "V", "V", "V", "V", "V", "V", "Pt", "Pt", "Pt", "Pt", "Pt", "Pt", "Pt", "Pt", "Pt", "Pt", "Pt", "Pt", "Sn", "Sn", "Sn", "Sn", "Pt", "Pt", "Pt", "Pt", "Pt", "Pt", "Pt", "Pt", "Pt", "Pt", "Pt", "Pt", "Sn", "Sn", "Sn", "Sn", "Pt", "Pt", "Pt", "Pt", "Pt", "Pt", "Pt", "Pt", "Pt", "Pt", "Pt", "Pt", "Sn", "Sn", "Sn", "Sn", "Pt", "Pt", "Pt", "Pt", "Pt", "Pt", "Pt", "Pt", "Pt", "Pt", "Pt", "Pt", "Sn", "Sn", "Sn", "Sn"], "positions_angstrom": [[-4.475, -6.028, 5.5], [-5.967, -3.444, 5.5], [-7.458, -0.861, 5.5], [-8.95, 1.723, 5.5], [-1.492, -6.028, 5.5], [-2.983, -3.444, 5.5], [-4.475, -0.861, 5.5], [-2.983, -8.612, 5.5], [1.492, -6.028, 5.5], [0.0, -3.444, 5.5], [-1.492, -0.861, 5.5], [0.0, -8.612, 5.5], [-7.458, -6.028, 5.5], [-2.983, -6.889, 5.5], [-4.475, -4.306, 5.5], [-5.967, -1.722, 5.5], [-7.458, 0.862, 5.5], [0.0, -6.889, 5.5], [-1.492, -4.306, 5.5], [-2.983, -1.722, 5.5], [-4.475, 0.862, 5.5], [-7.458, -4.306, 5.5], [-8.95, -1.722, 5.5], [0.0, -1.722, 5.5], [1.492, -9.473, 5.5], [-5.967, -6.889, 5.5], [-4.475, -7.751, 7.028], [-5.967, -5.167, 7.028], [-7.459, -2.584, 7.028], [-8.95, 0.0, 7.028], [-1.492, -7.751, 7.028], [-2.984, -5.167, 7.028], [-4.475, -2.584, 7.028], [-5.967, 0.0, 7.028], [1.492, -7.751, 7.028], [-0.0, -5.167, 7.028], [-1.492, -2.584, 7.028], [-2.984, 0.0, 7.028], [2.983, -10.335, 7.028], [-4.475, -6.029, 8.507], [-5.967, -3.445, 8.507], [-7.459, -0.861, 8.507], [-8.95, 1.722, 8.507], [-1.492, -6.029, 8.507], [-2.983, -3.445, 8.507], [-4.475, -0.861, 8.507], [-2.983, -8.612, 8.507], [1.492, -6.029, 8.507], [0.0, -3.445, 8.507], [-1.492, -0.861, 8.507], [0.0, -8.612, 8.507], [-7.459, -6.029, 8.507], [-2.983, -6.89, 8.507], [-4.475, -4.306, 8.507], [-5.967, -1.722, 8.507], [-7.459, 0.861, 8.507], [-0.0, -6.89, 8.507], [-1.492, -4.306, 8.507], [-2.983, -1.722, 8.507], [-4.475, 0.861, 8.507], [-7.459, -4.306, 8.507], [-8.95, -1.722, 8.507], [-0.0, -1.722, 8.507], [1.492, -9.474, 8.507], [-5.967, -6.89, 8.507], [-4.472, -7.75, 9.998], [-5.957, -5.168, 10.005], [-7.454, -2.591, 10.007], [-8.952, -0.0, 9.999], [-1.493, -7.75, 10.0], [-2.976, -5.16, 10.011], [-4.472, -2.584, 10.022], [-5.97, -0.008, 10.006], [1.492, -7.753, 9.999], [0.002, -5.164, 9.999], [-1.495, -2.574, 10.011], [-2.992, -0.0, 10.014], [-0.002, 0.002, 10.0], [-4.445, -6.028, 11.548], [-5.96, -3.461, 11.572], [-7.471, -0.885, 11.536], [-8.95, 1.727, 11.528], [-1.477, -6.018, 11.522], [-2.971, -3.432, 11.598], [-4.49, -0.862, 11.588], [-2.99, -8.613, 11.528], [1.495, -6.041, 11.511], [0.006, -3.433, 11.534], [-1.507, -0.836, 11.557], [-0.014, -8.606, 11.519], [-7.455, -6.033, 11.525], [-2.974, -6.887, 11.537], [-4.456, -4.31, 11.583], [-5.976, -1.736, 11.575], [-7.471, 0.854, 11.505], [0.0, -6.888, 11.532], [-1.476, -4.281, 11.549], [-2.99, -1.707, 11.602], [-4.502, 0.86, 11.539], [-7.445, -4.327, 11.533], [-8.951, -1.726, 11.534], [-0.002, -1.701, 11.52], [1.485, -9.466, 11.542], [-5.95, -6.893, 11.511], [-4.472, -7.776, 12.923], [-5.936, -5.243, 12.933], [-7.502, -2.666, 12.961], [-8.954, 0.018, 12.928], [-1.497, -7.749, 12.929], [-2.883, -5.178, 12.975], [-4.497, -2.603, 12.987], [-6.063, 0.004, 12.932], [1.491, -7.75, 12.917], [0.024, -5.166, 12.918], [-1.426, -2.511, 12.956], [-3.035, 0.095, 12.982], [0.025, 0.024, 12.932], [-15.137, -6.941, 15.064], [-16.828, -1.712, 15.166], [-9.903, -8.441, 15.241], [-11.619, -3.261, 15.071], [-14.418, -9.442, 15.163], [-16.118, -4.396, 15.061], [-9.345, -11.046, 15.247], [-10.613, -5.758, 15.072], [-12.457, -7.619, 15.144], [-14.304, -2.497, 15.231], [-7.384, -9.128, 15.075], [-8.946, -3.674, 15.061], [-6.663, -11.57, 15.509], [-8.142, -6.384, 15.517], [-11.888, -10.216, 15.774], [-13.407, -5.065, 15.507], [-7.765, -10.475, 17.792], [-9.273, -5.305, 17.787], [-13.002, -9.151, 17.932], [-14.504, -4.012, 17.81], [-10.007, -2.727, 17.79], [-8.507, -7.898, 17.816], [-15.254, -1.44, 17.919], [-13.74, -6.589, 17.772], [-5.156, -11.106, 17.778], [-6.662, -5.948, 17.78], [-10.36, -9.831, 17.931], [-11.877, -4.651, 17.768], [-12.626, -2.092, 17.836], [-11.115, -7.234, 17.821], [-7.414, -3.355, 17.823], [-5.908, -8.534, 17.807], [-5.532, -12.626, 20.309], [-7.024, -7.459, 20.309], [-10.753, -11.334, 20.309], [-12.245, -6.167, 20.309], [-6.278, -10.042, 20.309], [-7.77, -4.875, 20.309], [-11.499, -8.75, 20.309], [-12.99, -3.583, 20.309], [-8.142, -11.98, 20.309], [-9.634, -6.813, 20.309], [-13.363, -10.688, 20.309], [-14.855, -5.521, 20.309], [-14.109, -8.104, 20.309], [-15.601, -2.937, 20.309], [-8.888, -9.396, 20.309], [-10.38, -4.229, 20.309], [-15.228, -7.028, 22.624], [-16.72, -1.861, 22.624], [-10.007, -8.32, 22.624], [-11.499, -3.152, 22.624], [-14.482, -9.612, 22.624], [-15.974, -4.444, 22.624], [-9.261, -10.904, 22.624], [-10.753, -5.736, 22.624], [-12.618, -7.674, 22.624], [-14.109, -2.506, 22.624], [-7.396, -8.966, 22.624], [-8.888, -3.798, 22.624], [-6.651, -11.55, 22.624], [-8.142, -6.382, 22.624], [-11.872, -10.258, 22.624], [-13.363, -5.09, 22.624]]}, "structure_relaxed_by_DFT": {"cell_angstrom": [[-10.442, 2.584, 0.0], [2.983, -10.335, 0.0], [0.0, 0.0, 28.124]], "elements": ["B", "B", "B", "B", "B", "B", "B", "B", "B", "B", "B", "B", "B", "B", "B", "B", "B", "B", "B", "B", "B", "B", "B", "B", "B", "B", "V", "V", "V", "V", "V", "V", "V", "V", "V", "V", "V", "V", "V", "B", "B", "B", "B", "B", "B", "B", "B", "B", "B", "B", "B", "B", "B", "B", "B", "B", "B", "B", "B", "B", "B", "B", "B", "B", "B", "V", "V", "V", "V", "V", "V", "V", "V", "V", "V", "V", "V", "V", "B", "B", "B", "B", "B", "B", "B", "B", "B", "B", "B", "B", "B", "B", "B", "B", "B", "B", "B", "B", "B", "B", "B", "B", "B", "B", "V", "V", "V", "V", "V", "V", "V", "V", "V", "V", "V", "V", "V", "Pt", "Pt", "Pt", "Pt", "Pt", "Pt", "Pt", "Pt", "Pt", "Pt", "Pt", "Pt", "Sn", "Sn", "Sn", "Sn", "Pt", "Pt", "Pt", "Pt", "Pt", "Pt", "Pt", "Pt", "Pt", "Pt", "Pt", "Pt", "Sn", "Sn", "Sn", "Sn", "Pt", "Pt", "Pt", "Pt", "Pt", "Pt", "Pt", "Pt", "Pt", "Pt", "Pt", "Pt", "Sn", "Sn", "Sn", "Sn", "Pt", "Pt", "Pt", "Pt", "Pt", "Pt", "Pt", "Pt", "Pt", "Pt", "Pt", "Pt", "Sn", "Sn", "Sn", "Sn"], "positions_angstrom": [[-4.475, -6.028, 5.5], [-5.967, -3.444, 5.5], [-7.458, -0.861, 5.5], [-8.95, 1.723, 5.5], [-1.492, -6.028, 5.5], [-2.983, -3.444, 5.5], [-4.475, -0.861, 5.5], [-2.983, -8.612, 5.5], [1.492, -6.028, 5.5], [0.0, -3.444, 5.5], [-1.492, -0.861, 5.5], [0.0, -8.612, 5.5], [-7.458, -6.028, 5.5], [-2.983, -6.889, 5.5], [-4.475, -4.306, 5.5], [-5.967, -1.722, 5.5], [-7.458, 0.862, 5.5], [0.0, -6.889, 5.5], [-1.492, -4.306, 5.5], [-2.983, -1.722, 5.5], [-4.475, 0.862, 5.5], [-7.458, -4.306, 5.5], [-8.95, -1.722, 5.5], [0.0, -1.722, 5.5], [1.492, -9.473, 5.5], [-5.967, -6.889, 5.5], [-4.475, -7.751, 7.028], [-5.967, -5.167, 7.028], [-7.459, -2.584, 7.028], [-8.95, 0.0, 7.028], [-1.492, -7.751, 7.028], [-2.984, -5.167, 7.028], [-4.475, -2.584, 7.028], [-5.967, 0.0, 7.028], [1.492, -7.751, 7.028], [-0.0, -5.167, 7.028], [-1.492, -2.584, 7.028], [-2.984, 0.0, 7.028], [2.983, -10.335, 7.028], [-4.475, -6.029, 8.507], [-5.967, -3.445, 8.507], [-7.459, -0.861, 8.507], [-8.95, 1.722, 8.507], [-1.492, -6.029, 8.507], [-2.983, -3.445, 8.507], [-4.475, -0.861, 8.507], [-2.983, -8.612, 8.507], [1.492, -6.029, 8.507], [0.0, -3.445, 8.507], [-1.492, -0.861, 8.507], [0.0, -8.612, 8.507], [-7.459, -6.029, 8.507], [-2.983, -6.89, 8.507], [-4.475, -4.306, 8.507], [-5.967, -1.722, 8.507], [-7.459, 0.861, 8.507], [0.0, -6.89, 8.507], [-1.492, -4.306, 8.507], [-2.983, -1.722, 8.507], [-4.475, 0.861, 8.507], [-7.459, -4.306, 8.507], [-8.95, -1.722, 8.507], [0.0, -1.722, 8.507], [1.492, -9.474, 8.507], [-5.967, -6.89, 8.507], [-4.471, -7.752, 10.008], [-5.958, -5.164, 10.006], [-7.45, -2.588, 10.02], [-8.953, -0.0, 10.008], [-1.494, -7.748, 10.009], [-2.983, -5.157, 10.022], [-4.472, -2.585, 10.028], [-5.964, -0.013, 10.012], [1.489, -7.756, 10.008], [0.004, -5.165, 10.008], [-1.505, -2.577, 10.014], [-2.995, -0.01, 10.029], [-0.002, 0.004, 10.008], [-4.457, -6.025, 11.542], [-5.965, -3.451, 11.559], [-7.464, -0.878, 11.539], [-8.951, 1.724, 11.525], [-1.482, -6.023, 11.516], [-2.983, -3.442, 11.593], [-4.48, -0.869, 11.596], [-2.984, -8.612, 11.522], [1.492, -6.037, 11.508], [0.003, -3.44, 11.522], [-1.508, -0.849, 11.556], [-0.01, -8.608, 11.516], [-7.461, -6.032, 11.516], [-2.981, -6.886, 11.532], [-4.471, -4.309, 11.576], [-5.966, -1.729, 11.576], [-7.468, 0.856, 11.5], [-0.0, -6.889, 11.538], [-1.486, -4.29, 11.54], [-2.99, -1.724, 11.613], [-4.493, 0.856, 11.536], [-7.45, -4.32, 11.524], [-8.946, -1.722, 11.532], [-0.0, -1.709, 11.506], [1.485, -9.476, 11.54], [-5.958, -6.898, 11.498], [-4.478, -7.774, 12.892], [-5.962, -5.231, 12.883], [-7.492, -2.65, 12.942], [-8.961, 0.026, 12.894], [-1.493, -7.744, 12.887], [-2.908, -5.18, 12.954], [-4.513, -2.624, 12.984], [-6.037, 0.022, 12.899], [1.485, -7.751, 12.882], [0.018, -5.163, 12.883], [-1.429, -2.547, 12.909], [-3.024, 0.081, 12.968], [0.024, 0.013, 12.894], [-15.149, -6.97, 15.029], [-16.759, -1.735, 15.134], [-9.922, -8.387, 15.279], [-11.585, -3.22, 15.04], [-14.432, -9.48, 15.198], [-16.068, -4.377, 15.028], [-9.323, -10.978, 15.207], [-10.652, -5.74, 15.03], [-12.506, -7.639, 15.148], [-14.236, -2.497, 15.264], [-7.398, -9.08, 15.05], [-8.912, -3.704, 15.025], [-6.654, -11.566, 15.44], [-8.138, -6.37, 15.431], [-11.871, -10.215, 15.723], [-13.39, -5.065, 15.442], [-7.76, -10.474, 17.767], [-9.264, -5.3, 17.776], [-13.001, -9.145, 17.921], [-14.499, -4.011, 17.861], [-9.999, -2.724, 17.783], [-8.491, -7.893, 17.858], [-15.244, -1.439, 17.921], [-13.732, -6.584, 17.742], [-5.153, -11.097, 17.822], [-6.654, -5.941, 17.725], [-10.347, -9.823, 17.934], [-11.867, -4.649, 17.778], [-12.617, -2.093, 17.751], [-11.102, -7.227, 17.75], [-7.41, -3.349, 17.738], [-5.902, -8.528, 17.638], [-5.533, -12.619, 20.298], [-7.024, -7.452, 20.298], [-10.754, -11.327, 20.298], [-12.246, -6.16, 20.298], [-6.279, -10.035, 20.298], [-7.77, -4.868, 20.298], [-11.5, -8.743, 20.298], [-12.991, -3.576, 20.298], [-8.143, -11.973, 20.298], [-9.635, -6.806, 20.298], [-13.364, -10.681, 20.298], [-14.856, -5.514, 20.298], [-14.11, -8.097, 20.298], [-15.602, -2.93, 20.298], [-8.889, -9.389, 20.298], [-10.381, -4.222, 20.298], [-15.229, -7.021, 22.612], [-16.721, -1.854, 22.612], [-10.008, -8.313, 22.612], [-11.5, -3.145, 22.612], [-14.483, -9.605, 22.613], [-15.975, -4.437, 22.613], [-9.262, -10.896, 22.613], [-10.754, -5.729, 22.613], [-12.618, -7.667, 22.613], [-14.11, -2.499, 22.613], [-7.397, -8.959, 22.613], [-8.889, -3.791, 22.613], [-6.652, -11.542, 22.613], [-8.143, -6.375, 22.613], [-11.873, -10.25, 22.613], [-13.364, -5.083, 22.613]]}, "work_of_adhesion_is_capped": "The calculated work to part is larger than the metal's own work of cohesion, so the work of adhesion is the latter. The work to part is the interface's, and a margin of under about 0.1 J/m² doesn't settle which would break first.", "notes_on_the_results": {"warnings": ["To fit the cell, the film's area is reduced by over 5%. The metal's surface energy is that strained film's. The comparison with measurements used unstrained ones, so it doesn't test this one.", "The work to part, the contact angle and any cap on the work of adhesion are the strained film's too. A thick film or a drop would shed the strain, and its values would need a less strained cell."]}, "run_times": ["search of a film's placings with PET-MAD (181 atoms): 111 s on 16 vCPUs (AMD EPYC).", "r²SCAN+rVV10 relaxation of a slab, 5 runs (64 to 181 atoms): 43 to 1,621 s each on 16 vCPUs (AMD EPYC).", "r²SCAN+rVV10 relaxation of a metal's crystal and slab, 2 runs (32 atoms): 96 to 384 s each on 16 vCPUs (AMD EPYC, Intel Xeon)."]}